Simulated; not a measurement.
{"subject": "Segregation of P to the coincidence interface of Mo(110) with β-Si3N4(0001)", "series": ["Guests at the coincidence interface of Mo(110) with β-Si3N4(0001), in which the guest changes", "P at the interfaces of Mo (bcc), in which the other material or the faces that meet changes"], "method": "Plane-wave PAW r²SCAN, at a cutoff of 510 eV, with no spin–orbit coupling, zero-point energy or entropy. The periodic cell has 202 sites and one guest for every 1.05 nm² of the interface, 7.7 Å from its images. Its size is fixed, and its second interface, whose atoms are held, is 13.0 Å away across the Mo. The learned potential PET-MAD proposed forms at the interface from 108 starts. r²SCAN relaxed 7 of those forms, mostly the likeliest to be lowest. The perfect crystal, in a cell of 128 sites, was searched likewise. The starts had the guest both on sites and in holes, and an atom that it replaces goes to the perfect crystal. A guest beside a vacancy wasn't tried, and a large one may lie lower there. Nor was it tried on the sites of the Si3N4 or inside that, where it may lie lower. Relaxations ran to 0.015 eV/Å, looser than the program's default, on 3 k-points with a Gaussian smearing of 0.25 eV. Each energy is a single point on 24 k-points, at a smearing of 0.15 eV, with a search for lower electronic states, extrapolated to no smearing. In those the program solves a few k-points and interpolates to the rest, which isn't its default, and the search's trials take a coarser mesh. The other cells' meshes are about as dense. The other methods are such single points on r²SCAN's lowest structures, scaled to their own volume of Mo: PBEsol (480 eV, lengths × 0.9932) and RPBE (480 eV, lengths × 1.008). Neighbours are an element's atoms up to 1.25 times as far as its nearest. A segregation energy is a form's energy less that of the guest's lowest form in the perfect crystal, so a negative one means that the interface binds it. Whether the guest would dissolve or precipitate isn't tested.", "known_errors": "In our tests on 6 cases at interfaces, twice the area moved the lowest segregation energy by 0.04 eV on average (8% of the mean size, and at most 0.11 eV), and the change in the work of separation by 0.07 eV on average (8% of the mean size, and at most 0.18 eV). Harder searches on other potentials found a form over 0.05 eV lower, in the bulk or at the interface, in none of 20 random cases, and on the faces in 4 of 20. None of those tests had a compound wire or SiO2. ", "lab_check": "Too few measurements could be compared to pass or fail our segregation energies at interfaces. Against the only one, a loosely measured enthalpy at Al's interface with Al₂O₃, r²SCAN bound the guest too weakly, by 57% of the measured size.", "clean_interface": {"method": "r²SCAN", "surface_cells_of_wire_and_partner": [15, 2], "angle_between_their_shortest_lattice_vectors_deg": 19.5, "wire_strain_percent": 0, "partner_principal_strains_percent": [3.6, 1.5], "wire_thickness_A": 13.0, "partner_thickness_A": 12.1, "wire_atoms_in_a_full_layer": 15, "wire_atoms_added_at_the_interface": 0, "wires_outer_layers": [{"atoms": 15, "spacing_from_the_partners_first_layer_A": 1.93}], "pairs_across_the_interface": {"Mo-N": {"shortest_A": 2.11, "within_2.7_A": {"pairs_per_nm2": 15.2, "mean_A": 2.3}}, "Mo-Si": {"shortest_A": 2.39, "within_3.18_A": {"pairs_per_nm2": 18.0, "mean_A": 2.68}}}, "work_of_separation_J_m2": 3.3, "parted_face": "The faces keep the interface's own arrangement or number of atoms, so they aren't both perfect.", "work_of_adhesion_against_a_perfect_face_J_m2": 3.16, "work_of_parting_one_layer_within_the_wire_J_m2": 5.85, "found_by": "learned potentials' searches over translations and the number of the wire's atoms, with the lowest forms relaxed in r²SCAN. The orientation and termination were chosen, and the interface was kept sharp."}, "in_the_perfect_crystal": [{"form": "in place of Mo", "r²SCAN": {"site_without_the_guest": {"neighbours": "14 Mo at a mean 2.91 Å", "Voronoi_volume_A3": 15.6}, "guest_to_neighbours_A": {"Mo": [2.72, 2.72, 2.72, 2.72, 2.72, 2.72, 2.72, 2.72, 3.14, 3.14, 3.14, 3.14, 3.14, 3.14]}, "guest_Voronoi_volume_A3": 15.5, "largest_move_of_the_host_A": 0.01, "guest_Bader_charge_e": -1.03, "guest_Hirshfeld_moment_muB": 0.0}, "PBEsol": {"guest_Hirshfeld_moment_muB": 0.0}, "RPBE": {"guest_Hirshfeld_moment_muB": 0.0}}], "at_the_interface": [{"form": "in place of Mo, 0.9 Å from the plane (the roomiest site)", "such_places_per_nm2": 0.95, "r²SCAN": {"site_without_the_guest": {"neighbours": "9 Mo at a mean 2.86 Å, 1 N at a mean 2.64 Å and 4 Si at a mean 3.57 Å", "Voronoi_volume_A3": 16.9}, "guest_off_that_site_A": 0.43, "guest_to_neighbours_A": {"Mo": [2.49, 2.52, 2.61, 2.64, 2.66, 2.74, 2.89, 3.06], "N": [3.22, 3.53, 3.7, 3.88]}, "guest_Voronoi_volume_A3": 17.0, "largest_move_of_the_host_A": 0.28, "guest_Bader_charge_e": -0.94, "guest_Hirshfeld_moment_muB": 0.0, "segregation_energy_eV": -1.64}, "PBEsol": {"guest_Hirshfeld_moment_muB": 0.0}, "RPBE": {"guest_Hirshfeld_moment_muB": 0.0}}, {"form": "in place of Mo, 1.2 Å from the plane", "such_places_per_nm2": 0.95, "r²SCAN": {"site_without_the_guest": {"neighbours": "1 Si at a mean 2.48 Å, 9 Mo at a mean 2.79 Å and 5 N at a mean 3.40 Å", "Voronoi_volume_A3": 15.3}, "guest_to_neighbours_A": {"Si": [2.36], "Mo": [2.51, 2.58, 2.65, 2.72, 2.74, 2.78, 2.96, 3.13], "N": [3.12, 3.14, 3.31, 3.41, 3.49]}, "guest_Voronoi_volume_A3": 15.1, "largest_move_of_the_host_A": 0.14, "guest_Bader_charge_e": -1.29, "guest_Hirshfeld_moment_muB": 0.0, "segregation_energy_eV": -1.15}}, {"form": "in place of Mo, 1.1 Å from the plane", "such_places_per_nm2": 0.95, "r²SCAN": {"site_without_the_guest": {"neighbours": "1 Si at a mean 2.39 Å, 1 N at a mean 2.48 Å and 10 Mo at a mean 2.86 Å", "Voronoi_volume_A3": 15.3}, "guest_to_neighbours_A": {"Mo": [2.44, 2.5, 2.58, 2.66, 2.82, 2.85, 2.89, 2.94], "Si": [2.47], "N": [2.88]}, "guest_Voronoi_volume_A3": 15.1, "largest_move_of_the_host_A": 0.28, "guest_Bader_charge_e": -1.05, "guest_Hirshfeld_moment_muB": 0.0, "segregation_energy_eV": -1.11}}, {"form": "in place of Mo, 0.9 Å from the plane", "such_places_per_nm2": 0.95, "r²SCAN": {"site_without_the_guest": {"neighbours": "1 N at a mean 2.32 Å, 9 Mo at a mean 2.86 Å and 2 Si at a mean 3.04 Å", "Voronoi_volume_A3": 15.6}, "guest_off_that_site_A": 0.44, "guest_to_neighbours_A": {"Mo": [2.47, 2.49, 2.58, 2.59, 2.62, 2.7, 2.78, 3.03], "N": [3.03, 3.62, 3.66], "Si": [3.18, 3.69]}, "guest_Voronoi_volume_A3": 15.4, "largest_move_of_the_host_A": 0.37, "guest_Bader_charge_e": -0.99, "guest_Hirshfeld_moment_muB": 0.0, "segregation_energy_eV": -0.8}}, {"form": "in place of Mo, 0.9 Å from the plane", "such_places_per_nm2": 0.95, "r²SCAN": {"site_without_the_guest": {"neighbours": "1 N at a mean 2.41 Å, 10 Mo at a mean 2.90 Å and 1 Si at a mean 2.70 Å", "Voronoi_volume_A3": 15.9}, "guest_off_that_site_A": 0.43, "guest_to_neighbours_A": {"Mo": [2.46, 2.55, 2.64, 2.65, 2.75, 2.78, 2.79, 2.97, 3.05], "Si": [3.07], "N": [3.09, 3.46, 3.66]}, "guest_Voronoi_volume_A3": 16.1, "largest_move_of_the_host_A": 0.38, "guest_Bader_charge_e": -0.95, "guest_Hirshfeld_moment_muB": 0.0, "segregation_energy_eV": -0.77}}, {"form": "in place of Mo, 1.0 Å from the plane", "such_places_per_nm2": 0.95, "r²SCAN": {"site_without_the_guest": {"neighbours": "1 N at a mean 2.23 Å, 1 Si at a mean 2.42 Å and 10 Mo at a mean 2.88 Å", "Voronoi_volume_A3": 15.1}, "guest_off_that_site_A": 0.53, "guest_to_neighbours_A": {"Mo": [2.4, 2.43, 2.51, 2.55, 2.57, 2.71, 2.99], "N": [2.72], "Si": [2.77]}, "guest_Voronoi_volume_A3": 14.8, "largest_move_of_the_host_A": 0.41, "guest_Bader_charge_e": -0.98, "guest_Hirshfeld_moment_muB": 0.0, "segregation_energy_eV": -0.43}}], "lowest_form": {"segregation_energy_eV": {"r²SCAN": -1.64, "PBEsol": -1.38, "RPBE": -1.59}, "agreement": "The methods agree on the sign. In r²SCAN, PBEsol and RPBE the interface binds the guest. They span 0.26 eV, or 16% of the largest."}, "cohesion": {"method": "The cell is parted between its two materials by 13 Å of vacuum, with a dipole correction, and relaxed. The change in the work of separation is the guest's energy on the faces less that in its lowest form at the interface (Rice and Wang's measure), so a positive one strengthens it and a negative one embrittles it. This is ideal brittle parting, with no plasticity, and it matters only as far as the guest gathers there. r²SCAN relaxed 4 of the potential's forms on the faces. The two materials stay joined at the cell's second interface.", "lab_check": "This sort missed its lab check, of the sign of a guest's effect on adhesion. With the guest in the lowest form that counted on either face, r²SCAN (in some cases r²SCAN+rVV10) had the right sign in 12 of 13 cases where it lowers a measured adhesion, and in 6 of 11 where it raises one (3 of 11 before we found values on oxides' faces unsound, and stopped counting them). With the guest kept on the wire's face those were 9 of 13 and 9 of 11. Most of the measurements are loose, and a bare face can be far more reactive than a real one.", "doubts": ["Some of these results are doubtful; see the notes after them."], "with_the_guest_on_the_face_of_the_wire": {"form": "added, 1.7 Å beyond the outermost plane of the face of Mo", "r²SCAN": {"guest_to_neighbours_A": {"Mo": [2.37, 2.38, 2.72, 2.72]}, "largest_move_of_the_host_A": 0.45, "guest_Bader_charge_e": -0.84, "guest_Hirshfeld_moment_muB": 0.0, "change_in_work_function_eV": 0.15, "segregation_energy_eV": -2.57}, "PBEsol": {"guest_Hirshfeld_moment_muB": 0.0}, "RPBE": {"guest_Hirshfeld_moment_muB": 0.0}}, "with_the_guest_on_the_face_of_the_other_material": {"form": "added, 0.8 Å beyond the outermost plane of the face of Si3N4", "r²SCAN": {"guest_to_neighbours_A": {"N": [1.62]}, "largest_move_of_the_host_A": 0.94, "guest_Bader_charge_e": 0.71, "guest_Hirshfeld_moment_muB": 0.36, "change_in_work_function_eV": -0.67}, "PBEsol": {"guest_Hirshfeld_moment_muB": 0.33}, "RPBE": {"guest_Hirshfeld_moment_muB": 0.34}}, "notes_on_the_results": {"doubts": ["In r²SCAN, on the faces, the final single point has forces of up to 0.25 eV/Å, so the form may lie somewhat lower.", "So its faces are metastable, and the value of a guest that disturbs them is unsure by up to about 0.9 eV.", "The bare Si3N4 is rough and soft. "]}}, "structure": {"about": "The lowest form at the interface, relaxed in r²SCAN, in Å, from the guest outwards. The interface is normal to z.", "cell": [[0.0, 7.718, 0.0], [-13.643, 0.0, 0.0], [-1.589, -1.195, 25.086]], "atoms": "P 0.00 0.00 0.00; Mo -0.92 -1.20 -1.97; Mo -2.52 0.12 0.15; Mo 0.91 1.39 -2.01; Mo 2.62 0.05 0.32; Mo 0.84 -2.51 0.26; Mo -0.89 2.59 0.06; Mo 1.80 -1.15 -1.95; Mo -1.83 1.40 -2.01; Mo -1.80 -2.52 0.31; N 2.22 0.17 2.33; Mo 1.85 2.73 0.16; N -2.51 0.21 2.47; Si 0.15 2.81 2.26; N -0.20 -0.84 3.60; N -0.38 -3.21 2.14; Si -1.30 0.49 3.70; Si 1.55 -0.67 3.65; Si -3.17 -1.43 2.31; Mo 0.00 0.13 -4.19; N -0.35 1.96 3.70; Mo -0.01 -3.73 -1.98; N 1.94 2.91 2.37; Si 3.16 1.60 2.33; Mo -3.66 -1.14 -1.89; Mo 3.63 1.41 -1.92; Mo 3.63 -2.38 0.20; Si -0.88 -2.46 3.63; Mo -3.57 2.73 0.25; Si -3.85 1.30 2.16; Si 2.59 -3.17 2.31; N 2.21 -2.29 3.74; Mo 0.92 -2.44 -4.19; Mo -2.76 -3.68 -1.94; Mo 2.73 0.14 -4.18; Mo -2.75 0.13 -4.17; Mo 2.73 -3.72 -1.94; Mo 4.52 -1.11 -1.96; Mo -0.92 2.72 -4.20; N -2.63 -2.28 3.72; Mo -4.58 1.44 -1.86; Mo -1.83 -2.44 -4.19; Mo -4.62 -2.53 0.45; Mo 1.83 2.72 -4.17; Mo 4.56 2.81 0.36; Mo 5.39 0.24 0.38; N -4.88 -1.15 2.09; Mo -5.42 0.19 0.38; N 2.04 0.14 5.13; N -2.30 0.54 5.14; N 4.16 1.56 3.75; Si 0.26 2.77 5.12; N 4.33 -3.45 2.16; Mo 3.65 -2.41 -4.15; N -4.54 1.65 3.70; N -0.44 -3.34 5.08; Mo -3.64 2.72 -4.15; Si 3.10 1.54 5.15; N 2.03 2.94 5.12; N -4.86 3.59 1.84; Si -4.06 0.71 5.09; Mo -0.91 -1.16 -6.41; N -0.27 -0.89 6.53; Mo 0.92 1.43 -6.39; Mo -4.56 -2.42 -4.15; Si 2.74 -3.16 5.14; Si -3.73 -2.31 5.05; Si -1.31 0.53 6.57; Mo 4.56 2.72 -4.13; Mo -6.37 -1.13 -1.87; Mo 6.33 1.43 -1.82; Mo 6.31 -2.40 0.12; Mo 1.83 -1.15 -6.40; Si 1.50 -0.70 6.55; Mo -1.81 1.44 -6.40; N 6.45 0.40 2.21; Mo -5.46 0.17 -4.11; N -0.25 1.94 6.57; Mo 5.48 0.16 -4.12; Mo -5.47 -3.73 -1.89; Mo 5.44 -3.76 -1.95; Mo -6.36 2.85 0.52; N -4.79 -0.90 5.01; Si 5.89 1.33 3.59; Si -0.99 -2.50 6.50; Si -6.63 -1.27 2.22; Si -5.33 3.19 3.52; Si 5.43 -3.38 3.55; N 2.26 -2.30 6.57; Mo -3.63 -1.11 -6.38; N -2.76 -2.36 6.51; Mo 3.65 1.44 -6.36; Mo 0.01 4.00 -6.39; N 4.50 -3.34 5.06; N 6.51 -2.00 3.70; N -4.83 -3.70 4.99; N 4.08 1.51 6.58; Mo 4.57 -1.14 -6.37; N 6.55 2.96 3.41; Mo -4.54 1.45 -6.38; Mo 6.38 -2.41 -4.14; Mo -2.73 4.02 -6.40; Mo 2.74 4.02 -6.40; Mo -6.35 2.73 -4.13; N -4.57 1.56 6.53; N 6.36 0.51 5.06; N 2.02 0.13 7.99; N -2.32 0.57 8.00; Si -6.56 -1.11 5.08; Si 0.27 2.79 8.01; Mo 0.01 0.10 -8.60; N -0.49 -3.34 7.94; Si 3.08 1.54 8.02; N 2.03 2.96 8.04; Si 5.85 1.34 6.51; Si -5.32 3.15 6.46; Mo 2.79 0.12 -8.54; Si -4.09 0.70 7.99; Si 2.75 -3.15 8.01; Mo -6.35 -1.12 -6.36; Si -3.76 -2.34 7.94; Mo 0.94 -2.45 -8.71; Mo -1.81 -2.41 -8.58; Mo -0.89 2.71 -8.64; Mo -2.72 0.17 -8.68; Mo 6.37 1.44 -6.36; Si 5.51 -3.34 6.49; Mo 1.85 2.74 -8.60; Mo -5.45 4.02 -6.37; Mo 5.48 4.03 -6.38; N -4.80 -0.91 7.96; N -0.27 -0.85 9.44; Si -1.32 0.57 9.42; Si 1.50 -0.70 9.43; N -0.25 1.97 9.46; Si -0.99 -2.46 9.35; N 4.52 -3.32 7.95; Mo 3.68 -2.41 -8.68; Mo -3.63 2.73 -8.61; N -7.07 -1.94 6.52; N 2.25 -2.30 9.45; N -4.81 -3.75 7.92; Mo -4.53 -2.36 -8.63; N -7.08 2.96 6.45; N -2.76 -2.34 9.37; Mo 4.60 2.81 -8.56; Mo 5.50 0.16 -8.55; Mo -5.44 0.21 -8.60; Si -6.56 -1.11 7.97; N 4.07 1.53 9.46; N -4.61 1.52 9.45; Mo 0.88 1.25 -10.61; N -7.32 0.48 7.95; Mo 6.39 -2.36 -8.60; Mo -1.03 -1.22 -10.88; N 2.05 0.17 10.82; Mo 1.96 -1.10 -10.88; N -2.36 0.61 10.84; Mo -1.79 1.53 -10.86; Si 5.83 1.32 9.39; Si -5.33 3.12 9.36; N -0.43 -3.29 10.75; Mo 3.67 1.47 -10.55; Si 0.26 2.83 10.91; Si 5.50 -3.36 9.38; Si 3.11 1.55 10.95; Mo -3.69 -1.14 -10.89; Mo 0.06 4.05 -10.86; Mo 7.28 2.75 -8.60; N 2.02 2.95 11.05; Si 2.70 -3.15 10.93; Si -3.73 -2.34 10.84; Si -4.12 0.68 10.94; Mo -2.63 3.99 -10.74; Mo -4.51 1.57 -10.88; N -7.05 -1.97 9.41; Mo 2.68 3.80 -10.98; Mo 4.67 -1.15 -10.92; N -4.80 -0.94 10.93; N -7.09 2.93 9.40; N 4.47 -3.34 10.81; N -0.23 -0.77 12.32; Si -1.39 0.70 12.26; N -4.76 -3.76 10.79; Si 1.57 -0.58 12.31; Si -0.95 -2.42 12.15; N -0.39 2.14 12.35; Mo 6.36 1.54 -10.79; N -2.65 -2.27 12.15; N 2.11 -2.25 12.30; Mo -5.49 4.10 -10.68; Si -6.55 -1.18 10.90; Mo 5.42 4.01 -10.90; N -7.30 0.41 10.78; Mo 7.30 -0.89 -10.81; N 4.20 1.55 12.34; N -4.65 1.45 12.46; Si 5.93 1.26 12.23; Si -5.32 3.17 12.23; Si 5.48 -3.45 12.22; N -6.99 -2.13 12.29; N -7.05 2.89 12.15"}, "run_times": ["relaxations with the learned potential PET-MAD, which propose the guest's sites, 3 runs (128 to 202 atoms): 111 to 1,233 s each on 16 vCPUs (AMD EPYC, Intel Xeon).", "r²SCAN relaxation, 13 runs (128 to 203 atoms): 151 to 802 s each on 8 vCPUs (AMD EPYC, Intel Xeon).", "r²SCAN single point, with a search for lower electronic states, in the DFT code, 10 runs (128 to 203 atoms): 35 to 65 s each on one H200.", "r²SCAN single point, with a search for lower electronic states, in the DFT code (128 atoms): 616 s on 16 vCPUs (AMD EPYC).", "PBEsol stresses of the perfect crystal, for its lattice, in the DFT code (1 atoms): 5 s on 16 vCPUs (AMD EPYC).", "PBEsol single point, with a search for lower electronic states, in the DFT code, 4 runs (128 to 203 atoms): 23 to 35 s each on one H200.", "PBEsol single point, with a search for lower electronic states, in the DFT code (128 atoms): 269 s on 16 vCPUs (AMD EPYC).", "RPBE stresses of the perfect crystal, for its lattice, in the DFT code (1 atoms): 4 s on 16 vCPUs (AMD EPYC).", "RPBE single point, with a search for lower electronic states, in the DFT code, 6 runs (128 to 203 atoms): 24 to 33 s each on one H200.", "RPBE single point, with a search for lower electronic states, in the DFT code (128 atoms): 164 s on 16 vCPUs (AMD EPYC).", "r²SCAN single point, with a search for lower electronic states, in the DFT code, 2 runs (202 to 203 atoms): 48 to 116 s each on one H100.", "PBEsol single point, with a search for lower electronic states, in the DFT code, 3 runs (202 to 203 atoms): 24 to 48 s each on one H100.", "r²SCAN relaxation, 6 runs (202 to 203 atoms): 15 to 23 s each on one H200.", "r²SCAN relaxation, 2 runs (202 to 203 atoms): 28 to 33 s each on one H100.", "RPBE single point, with a search for lower electronic states, in the DFT code (203 atoms): 45 s on one H100."]}